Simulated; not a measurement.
{"property": "core-level binding energies and their shifts (XPS)", "surface": "bare AlN(10-10)", "species": "iPrOH (isopropanol), adsorbed whole. Its O is bonded to 1 Al of the surface.", "structure_from": "r²SCAN+rVV10 in our DFT code relaxed it, after a search with a learned potential. It's the lowest structure found in which the adsorbate stays whole, but the search also met a lower product of a reaction. In that functional it lies at -1.79 eV from the clean slab and the free adsorbate.", "series": ["Core levels after adsorption of water and the alcohols, ROH, on bare AlN(10-10), changing the group R", "Core levels after adsorption of iPrOH on the bare nonpolar faces of hexagonal semiconductors, changing the compound"], "slab": "The slab was cut from the bulk crystal, with 4 bilayers and a bare, relaxed back. The lowest 2 are held. Here its cell has 48 Al, 48 N, 3 C, O and 8 H in all, on 0.93 nm², which makes 1.08 of the added species per nm².", "definition": "A binding energy is the energy that takes one electron out of that atom's core shell, with the other electrons relaxed and the nuclei held, as in the main line of an X-ray photoelectron spectrum (XPS). It counts from the clean face's vacuum level, with the substrate's own lines held where they are on the clean face, as spectra are aligned in practice. A measured spectrum counts from the sample's Fermi level, and so lies several eV lower, so it's the distances between the lines here, the substrate's included, that compare with one. A shift is this line less the other, so that a positive one is a higher binding energy. Its initial-state part is the change in the depth of the shell's Kohn–Sham level without a hole, and its final-state part is the rest, which is negative where the hole is better screened. Satellites, multiplets and vibrations are left out.", "method": "Plane-wave PAW DFT in VASP 6.6.1, in r²SCAN, HSE06 and PBEsol, all on that one structure, with a cutoff of 450 eV, real-space projectors, Gaussian smearing of 0.05 eV, the Γ point, and the Coulomb kernel cut off across the vacuum. The PAW files are Al_GW, N_GW, C, O and H. Each energy is the difference of two self-consistent total energies, with and without the hole (ΔSCF). The hole is spherical and has no spin, and the rest of the core is frozen. The runs have no spin. The electron leaves the slab. Our own classical correction turns the thin slab, with a hole in every cell, into a thick solid with one hole. It treats the hole as a charge in a layered dielectric (after Komsa and Pasquarello, Phys. Rev. Lett. 110, 095505, 2013), whose permittivity is the slab's own answer to a field in r²SCAN. With a hole the bands' fillings are held, with few or no empty bands, so VASP's warnings of too few bands and of their order are expected. The energy is minimised until a step gains under 3 meV, or for at most 16 steps (twice, if those still gain over 30), in PBEsol from the ground state's orbitals, and then in each other functional from the last one's. That aims at the state which grows out of the ground state, though where the hole pulls an empty level down, electrons can drift into it. Charges are Bader's, from critic2, and count the hole's own. They're only a rough guide to a shift, since a hole makes its atom's basin swell, and the border between two atoms of one element moves easily. So a species' gain of Bader electrons overstates what the hole draws from the slab, most of all where its atom is bonded to the surface. A bond here is a distance within about 0.4 Å of the sum of two covalent radii.", "scale": "The calculation gives only differences, so each functional is made to match one measured line of each element, which no shift depends on: O 1s at 539.9 eV in H2O gas (as given by Ozaki et al., 2016); C 1s at 290.84 eV in CH4 gas (as given by Wang and Chong, 2025); Al 2p3/2 at 72.7 eV from the Fermi level in aluminium (as given by Preobrajenski et al., 2021), with HSE06 made to match r²SCAN on AlCl3 gas instead; N 1s at 405.52 eV in NH3 gas (as given by Jana and Herbert, 2023). ", "known_errors": "Our lab check was on OH, water and small molecules on oxides, half of them on TiO₂. r²SCAN missed 14 measured shifts between two lines of one element in one sample by 0.30 eV on average, or 11% of their mean size (HSE06 by 0.31 eV and PBEsol by 0.29 eV), and by 1.1 at most, and had the right sign in 14 of the 14 of 0.2 eV or more. It missed 4 distances between lines of unlike elements by 0.34 eV on average, or 0.16% (HSE06 by 0.26 eV and PBEsol by 0.53 eV), and by 0.5 at most. That met our own marks. It had no case like this one, with such a species on this sort of substrate, so these values' errors may be larger. The scale of Al is set in a metallic crystal, and carries over to other materials less well. On such scales r²SCAN's binding energies of gases were off from measurements by -0.1 to +0.1 eV for Sn, -1.2 to -0.3 eV for Ti, -1.1 to -0.3 eV for Cr, +0.3 to +0.4 eV for Fe and +0.2 to +0.9 eV for Co (at most 0.3%), and no other element was tested. A distance between such a line and another element's has that error too, and shifts between like compounds should be surer. On the molecules by which we chose the PAW files, r²SCAN's shifts differed on average from those of all-electron PySCF, whose whole core relaxes, by 0.03 eV for O (2%; 8 molecules; 0.05 eV in the final-state part alone), 0.05 eV for C (1%; 10 molecules; 0.03 eV in the final-state part alone), 0.15 eV for Al (6%; 6 molecules; 0.09 eV in the final-state part alone) and 0.04 eV for N (1%; 8 molecules; 0.02 eV in the final-state part alone). In tests on a few insulators and semiconductors, a line moved by 0.03 eV on average and 0.16 at most with the holes twice as far apart, at the same coverage (21 holes, in PBEsol); by 0.03 eV on average and 0.10 at most with a thicker slab (9 holes, in PBEsol); by 0.01 eV on average and 0.08 at most with a finer k-mesh (15 holes, in PBEsol); by 0.03 eV on average and 0.13 at most with a cutoff of 600 eV and exact projectors (9 holes, in r²SCAN). Between our thin slabs of one compound, the distance of the substrate's own lines from each other varies by up to about 0.4 eV (0.7 in SrTiO₃). No shift of a surface species from a free molecule was checked against measurements, and such a one also has the error of the face's vacuum level. The lines are for this coverage, and include the field of the species in the other cells. In three PBEsol tests outside metals, a quarter of the coverage moved a line by 0.14 to 0.37 eV, or 14 to 27% of the species' change to the vacuum level. A line also depends on its structure: bonds 0.02 Å shorter moved one molecule's Hf 4f by 0.22 eV.", "substrate": {"about": "Its own lines are of a hole on one atom near the clean slab's middle, which is only 4 Å under its outermost atoms, moved by their initial-state shifts to the mean of that element's atoms there.", "binding_energy_eV": {"Al 2p3/2": {"r²SCAN": 77.53, "HSE06": 77.4, "PBEsol": 77.48}, "N 1s": {"r²SCAN": 401.11, "HSE06": 401.12, "PBEsol": 401.35}}, "electronic_permittivity_in_the_slab's_middle_in_r²SCAN": 4.4, "change_of_the_vacuum_level_from_the_clean_face's_in_r²SCAN_eV": -1.2}, "lines": [{"line": "O 1s", "atom": "O1", "which_is": "O in iPrOH, bonded to H and C, and to Al of the surface", "atoms_like_it_with_itself": 1, "bond_lengths_ang": {"H": [0.97], "C": [1.48], "surface Al": [1.89]}, "height_over_the_clean_face's_outermost_heavy_atom_ang": 1.8, "binding_energy_eV": {"r²SCAN": 539.48, "HSE06": 539.47, "PBEsol": 539.45}, "shifts": [{"from": "free iPrOH's O bonded to H and C", "eV": {"r²SCAN": 0.98, "HSE06": 0.97, "PBEsol": 0.88}, "initial-state_part_in_r²SCAN_eV": 2.73, "final-state_part_in_r²SCAN_eV": -1.75}], "in_r²SCAN": {"bader_charge_without_and_with_the_hole_e": [-1.31, -0.89], "species'_gain_of_bader_electrons_with_the_hole": 0.17, "correction_for_the_hole's_images_already_included_eV": 3.76}}, {"line": "C 1s", "atom": "C2", "which_is": "C in iPrOH, bonded to H, O and 2 C", "atoms_like_it_with_itself": 1, "bond_lengths_ang": {"H": [1.09], "O": [1.48], "C": [1.51, 1.51]}, "height_over_the_clean_face's_outermost_heavy_atom_ang": 2.8, "binding_energy_eV": {"r²SCAN": 292.29, "HSE06": 292.41, "PBEsol": 292.23}, "shifts": [{"from": "free iPrOH's C bonded to H, O and 2 C", "eV": {"r²SCAN": 0.04, "HSE06": 0.1, "PBEsol": -0.07}, "initial-state_part_in_r²SCAN_eV": 1.47, "final-state_part_in_r²SCAN_eV": -1.43}], "in_r²SCAN": {"bader_charge_without_and_with_the_hole_e": [0.37, -0.62], "species'_gain_of_bader_electrons_with_the_hole": 0.2, "correction_for_the_hole's_images_already_included_eV": 3.91}}, {"line": "C 1s", "atom": "C3", "which_is": "C in iPrOH, bonded to 3 H and C", "atoms_like_it_with_itself": 2, "bond_lengths_ang": {"H": [1.09, 1.09, 1.09], "C": [1.51]}, "height_over_the_clean_face's_outermost_heavy_atom_ang": 3.0, "binding_energy_eV": {"r²SCAN": 290.57, "HSE06": 290.6, "PBEsol": 290.5}, "shifts": [{"from": "free iPrOH's C bonded to 3 H and C (the mean of 2 such atoms, at 290.64 eV in r²SCAN, which lie from 290.56 to 290.73)", "eV": {"r²SCAN": -0.07, "HSE06": -0.06, "PBEsol": -0.18}, "initial-state_part_in_r²SCAN_eV": 1.23, "final-state_part_in_r²SCAN_eV": -1.3}], "in_r²SCAN": {"bader_charge_without_and_with_the_hole_e": [0.04, -1.13], "species'_gain_of_bader_electrons_with_the_hole": 0.12, "range_of_the_like_atoms'_initial-state_shifts_from_this_one_eV": [0.0, 0.22], "correction_for_the_hole's_images_already_included_eV": 3.98}}, {"line": "Al 2p3/2", "atom": "Al4", "which_is": "surface Al bonded to 3 N, and to O of the species", "atoms_like_it_with_itself": 1, "bond_lengths_ang": {"N": [1.8, 1.87, 1.87], "species O": [1.89]}, "height_over_the_clean_face's_outermost_heavy_atom_ang": -0.1, "binding_energy_eV": {"r²SCAN": 78.12, "HSE06": 78.02, "PBEsol": 78.04}, "shifts": [{"from": "the substrate's own line", "eV": {"r²SCAN": 0.58, "HSE06": 0.62, "PBEsol": 0.56}, "initial-state_part_in_r²SCAN_eV": 0.35, "final-state_part_in_r²SCAN_eV": 0.23}], "in_r²SCAN": {"bader_charge_without_and_with_the_hole_e": [2.41, 2.74], "correction_for_the_hole's_images_already_included_eV": 3.38}}], "agreement_of_the_functionals": {"shifts_whose_sign_they_agree_on": 2, "shifts_whose_sign_they_disagree_on": 0, "other_shifts_within_0.1_eV_of_zero_in_one_or_more": 2, "their_mean_span": "0.11 eV, or 27% of the shifts' mean size"}, "clean_face's_top_atoms'_binding_energies_in_r²SCAN_eV": ["Al bonded to 3 N, 0.2 Å deep: 78.31", "Al bonded to 4 N, 0.8 Å deep: 77.14"], "structure": {"about": "In Å, with z along the outward normal. The atoms with lines are numbered, and the rest of the species and the slab's nearest atoms follow.", "cell_ang": [[10.556, 0.0, 0.0], [-4.685, 8.773, 0.0], [0.0, 0.0, 24.0]], "atoms": ["O1 0.00 0.00 0.00", "C2 0.80 -0.81 0.94", "C3 2.13 -0.14 1.17", "Al4 -0.13 0.28 -1.86", "C -0.02 -1.01 2.19", "H -0.20 -0.06 2.70", "H -0.98 -1.46 1.96", "H 0.51 -1.66 2.88", "H 0.93 -1.74 0.38", "H 2.74 -0.15 0.26", "H 2.01 0.89 1.53", "H 2.70 -0.69 1.92", "H -0.29 0.85 0.37", "N -0.97 1.87 -1.80", "N -1.15 -1.06 -2.65", "N 1.57 0.39 -2.65", "N 1.39 -2.54 -1.80", "N 4.11 -1.07 -1.80", "Al -2.60 1.64 -2.58", "Al 0.12 3.09 -2.58", "Al 2.59 1.77 -2.03", "Al -1.44 -0.52 -4.47", "Al 1.27 0.93 -4.47", "Al 2.47 -1.28 -2.58", "Al -2.87 -1.14 -2.03", "Al -0.27 -2.74 -2.57", "N -2.34 1.14 -4.45", "N 0.40 2.61 -4.45", "N 0.20 -0.32 -5.35", "N 1.77 3.32 -1.80", "N -3.70 0.39 -1.80"]}, "run_times": ["the ground state of a slab in VASP, in PBEsol and then r²SCAN and then HSE06, with its answer to a field (108 atoms): 527 s on 16 vCPUs (AMD EPYC).", "a core hole of a slab in VASP, in PBEsol and then r²SCAN and then HSE06, 4 runs (108 atoms): 236 to 388 s each on 16 vCPUs (AMD EPYC, Intel Xeon)."]}